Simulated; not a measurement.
{"formula": "C12H14CoN4O5Se2", "space_group": "P-1", "property": "band gap and magnetic moments under pressure", "method": {"name": "r²SCAN+rVV10, from cells of slightly less and more volume with the shape and atoms relaxed, at 0 K", "program": "dft", "known_error": "In our tests of r²SCAN on nine mostly stiff crystals without moments, the gap's dE/d ln V was on average 1.0 eV from the measured one and its dE/dP 7 meV per GPa, though a soft crystal's error per GPa can be many times that, and those tests say nothing of a magnet's slopes."}, "notes": ["Its molecules, chains or layers are only weakly bound to one another, so the modulus, and any slope per GPa, is rough.", "The remaining notes are on the crystal's structure and ground state.", "Without a U, the gap in r²SCAN+rVV10 of a compound with moments on an open d shell can be several times too narrow.", "r²SCAN+rVV10 can choose the wrong magnetic order, or give one to a crystal that really has none."], "caution": "Some of these results are doubtful; see the notes after them.", "structure": {"cell": {"a": 7.154, "b": 9.688, "c": 11.965, "alpha": 83.69, "beta": 79.9, "gamma": 84.03}, "sites": [["Co", "2i", 0.2352, 0.2099, 0.4673], ["C", "2i", 0.0727, 0.7298, 0.3177], ["C", "2i", 0.0961, 0.0694, 0.2094], ["C", "2i", 0.0843, 0.313, 0.2028], ["C", "2i", 0.1586, 0.0745, 0.0937], ["C", "2i", 0.1503, 0.3221, 0.0876], ["C", "2i", 0.1908, 0.2022, 0.0293], ["C", "2i", 0.2651, 0.21, 0.9069], ["C", "2i", 0.2614, 0.3362, 0.8381], ["C", "2i", 0.3433, 0.0909, 0.8532], ["C", "2i", 0.3293, 0.3413, 0.723], ["C", "2i", 0.4069, 0.0994, 0.7376], ["C", "2i", 0.479, 0.748, 0.7632], ["O", "2i", 0.0162, 0.1795, 0.3753], ["O", "2i", 0.1908, 0.4248, 0.4282], ["O", "2i", 0.2656, 0.6091, 0.5577], ["O", "2i", 0.2664, 0.9895, 0.5112], ["O", "2i", 0.4517, 0.228, 0.5619], ["N", "2i", 0.0314, 0.2254, 0.605], ["N", "2i", 0.0623, 0.1877, 0.262], ["N", "2i", 0.3972, 0.2231, 0.6748], ["N", "2i", 0.4343, 0.2151, 0.3261], ["H", "2i", 0.0531, 0.4022, 0.252], ["H", "2i", 0.0734, -0.0254, 0.2647], ["H", "2i", 0.1595, 0.9394, 0.5528], ["H", "2i", 0.1611, 0.6804, 0.5764], ["H", "2i", 0.1835, -0.0239, 0.0561], ["H", "2i", 0.1744, 0.4249, 0.0454], ["H", "2i", 0.2039, 0.4928, 0.4824], ["H", "2i", 0.2565, 0.4636, 0.3553], ["H", "2i", 0.207, 0.4343, 0.8719], ["H", "2i", 0.3558, -0.0115, 0.8993], ["H", "2i", 0.3714, 0.6594, 0.5154], ["H", "2i", 0.3658, 0.9192, 0.4823], ["H", "2i", 0.3279, 0.4362, 0.666], ["H", "2i", 0.4634, 0.0104, 0.6914], ["Se", "2i", 0.232, 0.6684, 0.1989], ["Se", "2i", 0.3519, 0.7001, 0.9006]], "relaxed_in": "r²SCAN+rVV10", "starting_structure": "a measured one from the Crystallography Open Database"}, "values": {"gap_slope_with_pressure_meV_per_GPa": -22.6, "gap_slope_with_log_volume_eV": 0.35, "least_direct_gap_slope_with_log_volume_eV": 0.26, "log_moment_slope_with_log_volume": -0.03, "hydrostatic_bulk_modulus_GPa": 15.4}, "ground_state": {"method": "r²SCAN+rVV10", "program": "dft", "energy_above_hull_meV_per_atom": 312, "band_gap_eV": 1.34, "magnetic_order": "antiferromagnetic"}, "notes_on_the_results": {"notes": ["With 2% less and more volume (steps of 0.02 in ln V), and the shape and atoms relaxed, in the same magnetic order, the pressure changes by +0.32 and −0.29 GPa, which is a bulk modulus of 15.4 GPa. Each 1% of volume changes a by 0.56%, b by 0.35% and c by 0.20%, and the angles too.", "The r²SCAN+rVV10 gap changes by −6 meV when squeezed and by +8 meV when stretched, so dE/d ln V is 0.35 eV and dE/dP is −22.6 meV per GPa.", "The least direct gap changes by −4 meV when squeezed and by +6 meV when stretched, so its dE/d ln V is 0.26 eV and its dE/dP is −16.8 meV per GPa.", "The integral of the spin density's size, which is 0.08 μB per atom, changes by +0.06% when squeezed and by −0.06% when stretched, so d ln m/d ln V is −0.03.", "A slope of under 1 eV in the volume is within the method's error, so even its sign is unsure."]}, "run_times": {"this_property": ["r²SCAN+rVV10 relaxation in a fixed cell, 11 runs (152 atoms, 30 k-points, spin-polarised): from 6.3 min (6 steps) to 32 min (8 steps) on 16 vCPUs, summing to 3.2 h.", "r²SCAN+rVV10 single point with band energies, 3 runs (152 atoms, 30 k-points, bands at 22 k-points, spin-polarised): 3.4 to 8.9 min each on 16 vCPUs, summing to 18 min.", "Together these used 56 vCPU-hours."]}}